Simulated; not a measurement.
{"formula": "La2MgZn3Ga4", "space_group": "P-4m2", "property": "optical response and colour of a metal", "method": {"name": "r²SCAN", "program": "dft", "known_error": "In our tests on 21 metals, its reflectance near 633 nm missed the measured one by 4 percentage points in the median, but by 19 to 28 in copper, TiN and AuAl₂, and in an earlier test by 38 in VN."}, "notes": ["The spectrum is that of independent particles, without local fields or spin–orbit coupling. The free electrons' damping isn't calculated, but taken as 0.1 eV. The transitions between bands are smeared by 0.1 eV, and their lifetimes, which would smooth peaks and dips, are left out.", "A reflectance is a flat surface's at normal incidence, and the colour is that of its mirror reflection in daylight. They and ε are means over polarisations. The film is free-standing and has that mean ε, and the sunlight is AM1.5G. The sphere is far smaller than the wavelength, and a value for a range is a mean over photon energy.", "r²SCAN misplaces the f levels of La, so the transitions from or to them are unreliable.", "The lowest plasmon is taken as the first energy at which ε₁ rises through zero with an ε₂ under 2, or under 5 if that zero is sharp. The strongest peak of energy loss can lie far higher. Over 8 eV ε₁ often grazes zero, so the plasmon can be many eV wide, and another zero could have counted. Its energy hasn't been tested against measurement."], "values": {"unscreened_plasma_energy_of_free_electrons_eV": 4.41, "least_unscreened_plasma_energy_over_polarisations_eV": 3.81, "polarisation_of_plasmon_and_onset": "across c", "lowest_plasmon_eV": 13.17, "interband_onset_eV": null, "reflectance_percent": {"450 nm": 57, "550 nm": 56, "633 nm": 59, "650 nm": 59}, "permittivity_at_633_nm": {"ε1": -2.5, "ε2": 25}, "interband_ε2": {"0.5 eV": 49, "0.75 eV": 34, "1 eV": 30, "1.25 eV": 26, "1.5 eV": 25, "2 eV": 24, "3 eV": 16, "5 eV": 7.6}, "plasmonic_quality_−ε1/ε2_at_633_nm": 0.1, "colour_CIELAB": {"L*": 80, "a*": 3, "b*": 0, "C*": 3}, "sunlight_absorbed_by_an_opaque_piece_percent": 40, "daylight_through_a_10_nm_film_percent": 20, "width_of_hyperbolic_range_eV": 0.0, "absorption_of_a_small_sphere_in_water_um2_per_um3": {"400 to 700 nm": 13, "700 to 1350 nm": 5.2}, "mean_interband_ε2_from_800_to_2500_nm": 31}, "structure": {"cell": {"a": 4.324, "c": 10.842}, "sites": [["La", "2g", 0, 0.5, 0.2605], ["Mg", "1a", 0, 0, 0], ["Zn", "1b", 0.5, 0.5, 0], ["Zn", "2g", 0, 0.5, 0.6291], ["Ga", "1c", 0.5, 0.5, 0.5], ["Ga", "1d", 0, 0, 0.5], ["Ga", "2g", 0, 0.5, 0.8568]], "relaxed_in": "r²SCAN", "starting_structure": "a calculated one from the Alexandria database"}, "ground_state": {"method": "r²SCAN", "program": "dft", "energy_above_hull_meV_per_atom": 23, "magnetic_order": "none"}, "notes_on_the_results": {"notes": ["The free electrons' plasma energy is 4.41 eV (4.7 across c and 3.8 along c). The plasmon is given for light polarised across c, where the crystal conducts best. That polarisation's ε₁ first rises through zero at 1.27 eV, but with an ε₂ of 26 that is too damped to count as a plasmon. The lowest zero that is sharp, or has little loss, is the plasmon at 13.17 eV.", "For light polarised across c, the ε₂ of the transitions between bands is already over 1 at 0.3 eV, the lowest energy that is looked at, so no onset is given. A clear window, in which it stays under 1 just above the plasmon, is looked for only where the plasmon lies under 5 eV.", "At 633 nm, depending on the polarisation, it reflects 60% across c and 57% along c, a contrast of 3 points.", "The absorption of a small sphere of it in water has no strong, clear peak between 0.5 and 5 eV, but rises to 67 μm² per μm³ by 5 eV. The sphere's plasmon needs ε₁ near −3.5 and a small ε₂.", "From 1.28 eV to 1.88 eV, ε₁ is negative for one polarisation and positive for another, and that is the widest of several such stretches. But to count as hyperbolic it has to be larger in size than ε₂ in both, and no such range is 0.05 eV wide. Within that stretch it comes nearest at 1.79 eV, where ε is 3.6 + 29i across c and −2.8 + 23i along c."]}, "run_times": {"this_property": ["r²SCAN single point with independent-particle optics (10 atoms, 294 k-points, 147-point k-mesh for the optics, 144 bands, k·p interpolation between the k-points): 78 s on 4 vCPUs (AMD EPYC)."]}}